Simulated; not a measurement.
{"formula": "AgCNH2S2", "space_group": "I-42d", "property": "infrared spectrum", "method": {"name": "r²SCAN, from the harmonic vibrations at Γ and the Born charges", "program": "dft", "known_error": "In our tests of r²SCAN on 200 measured infrared and Raman lines of 41 crystals, half of the frequencies were within 1.6% and nine in ten within 7%, soft ones worst, but no intensity was compared with a measurement."}, "notes": ["By symmetry, the optical modes are 9A1 + 9B1, seen in Raman spectra alone; 10B2 + 21E, seen in both Raman and infrared spectra; and 11A2, seen in neither.", "Only a few kinds of bond are examined in naming a mode's motion, so it may also stretch others.", "The lines are at their harmonic, transverse frequencies. Stability away from Γ wasn't calculated. Intensities are areas, averaged over directions and for a mole of the formula as it's written. A relative one has the largest as 100, and is null where symmetry forbids the line. Brackets give the direction of the field that is absorbed. Only the main shares of the kinetic energy are given.", "Harmonic stretches of bonds to H lie several per cent above the real ones.", "The remaining notes are on the crystal's structure and ground state.", "r²SCAN puts Cu's and Ag's filled d levels too high, so such a compound's gap is typically 0.6 to 1.1 eV too narrow, and can close."], "structure": {"cell": {"a": 8.057, "c": 12.046}, "sites": [["Ag", "8c", 0, 0, 0.151], ["C", "8d", 0.369, 0.25, 0.125], ["N", "8d", 0.5327, 0.25, 0.125], ["H", "16e", 0.0975, 0.6558, 0.589], ["S", "16e", 0.1006, 0.734, 0.9509]], "relaxed_in": "r²SCAN", "starting_structure": "a calculated one from the Materials Project"}, "values": {"infrared_active_lines": 31, "strongest_line_cm-1": 3446, "its_intensity_km_per_mol": 1470, "total_intensity_km_per_mol": 4752, "highest_polar_longitudinal_frequency_cm-1": 3457, "lines": [{"frequency_cm-1": 35, "symmetry": "E (⊥ c)", "relative_intensity": 0, "raman_active": true, "kinetic_energy": "Ag 96%"}, {"frequency_cm-1": 48, "symmetry": "E (⊥ c)", "relative_intensity": 0, "raman_active": true, "kinetic_energy": "Ag 84%"}, {"frequency_cm-1": 57, "symmetry": "E (⊥ c)", "relative_intensity": 0, "raman_active": true, "kinetic_energy": "Ag 53%, N 28%"}, {"frequency_cm-1": 57, "symmetry": "A2", "relative_intensity": null, "raman_active": false, "kinetic_energy": "Ag 83%"}, {"frequency_cm-1": 58, "symmetry": "A1", "relative_intensity": null, "raman_active": true, "kinetic_energy": "Ag 92%"}, {"frequency_cm-1": 71, "symmetry": "B1", "relative_intensity": null, "raman_active": true, "kinetic_energy": "Ag 95%"}, {"frequency_cm-1": 76, "symmetry": "B2 (∥ c)", "relative_intensity": 0, "raman_active": true, "kinetic_energy": "N 70%", "motion": "turns CH₂NS₂ groups"}, {"frequency_cm-1": 82, "symmetry": "A2", "relative_intensity": null, "raman_active": false, "kinetic_energy": "N 70%", "motion": "turns CH₂NS₂ groups"}, {"frequency_cm-1": 83, "symmetry": "E (⊥ c)", "relative_intensity": 0, "raman_active": true, "kinetic_energy": "Ag 58%, N 28%"}, {"frequency_cm-1": 94, "symmetry": "B2 (∥ c)", "relative_intensity": 2, "raman_active": true, "kinetic_energy": "S 57%, Ag 33%"}, {"frequency_cm-1": 101, "symmetry": "E (⊥ c)", "relative_intensity": 3, "raman_active": true, "kinetic_energy": "S 44%, Ag 30%, N 19%"}, {"frequency_cm-1": 115, "symmetry": "A1", "relative_intensity": null, "raman_active": true, "kinetic_energy": "S 94%", "motion": "turns CH₂NS₂ groups"}, {"frequency_cm-1": 118, "symmetry": "A2", "relative_intensity": null, "raman_active": false, "kinetic_energy": "S 82%", "motion": "shifts CH₂NS₂ groups"}, {"frequency_cm-1": 125, "symmetry": "E (⊥ c)", "relative_intensity": 0, "raman_active": true, "kinetic_energy": "S 77%"}, {"frequency_cm-1": 139, "symmetry": "E (⊥ c)", "relative_intensity": 1, "raman_active": true, "kinetic_energy": "S 74%", "motion": "shifts CH₂NS₂ groups"}, {"frequency_cm-1": 142, "symmetry": "B1", "relative_intensity": null, "raman_active": true, "kinetic_energy": "S 86%", "motion": "turns CH₂NS₂ groups"}, {"frequency_cm-1": 154, "symmetry": "B2 (∥ c)", "relative_intensity": 0, "raman_active": true, "kinetic_energy": "S 82%", "motion": "shifts CH₂NS₂ groups"}, {"frequency_cm-1": 155, "symmetry": "A2", "relative_intensity": null, "raman_active": false, "kinetic_energy": "S 71%", "motion": "shifts CH₂NS₂ groups"}, {"frequency_cm-1": 157, "symmetry": "B1", "relative_intensity": null, "raman_active": true, "kinetic_energy": "S 67%", "motion": "shifts CH₂NS₂ groups"}, {"frequency_cm-1": 171, "symmetry": "E (⊥ c)", "relative_intensity": 0, "raman_active": true, "kinetic_energy": "S 76%", "motion": "stretches Ag–S"}, {"frequency_cm-1": 172, "symmetry": "A1", "relative_intensity": null, "raman_active": true, "kinetic_energy": "S 60%, N 18%, C 16%", "motion": "shifts CH₂NS₂ groups"}, {"frequency_cm-1": 188, "symmetry": "B2 (∥ c)", "relative_intensity": 1, "raman_active": true, "kinetic_energy": "S 70%, N 23%", "motion": "turns CH₂NS₂ groups"}, {"frequency_cm-1": 206, "symmetry": "E (⊥ c)", "relative_intensity": 1, "raman_active": true, "kinetic_energy": "S 71%, N 19%", "motion": "turns CH₂NS₂ groups"}, {"frequency_cm-1": 213, "symmetry": "A2", "relative_intensity": null, "raman_active": false, "kinetic_energy": "S 72%, N 20%", "motion": "turns CH₂NS₂ groups"}, {"frequency_cm-1": 349, "symmetry": "A1", "relative_intensity": null, "raman_active": true, "kinetic_energy": "S 84%", "motion": "bends CH₂NS₂ groups"}, {"frequency_cm-1": 350, "symmetry": "B1", "relative_intensity": null, "raman_active": true, "kinetic_energy": "S 88%", "motion": "bends CH₂NS₂ groups"}, {"frequency_cm-1": 354, "symmetry": "E (⊥ c)", "relative_intensity": 0, "raman_active": true, "kinetic_energy": "S 84%", "motion": "bends CH₂NS₂ groups"}, {"frequency_cm-1": 441, "symmetry": "E (⊥ c)", "relative_intensity": 1, "raman_active": true, "kinetic_energy": "N 40%, S 36%, H 22%", "motion": "bends CH₂NS₂ groups"}, {"frequency_cm-1": 446, "symmetry": "B2 (∥ c)", "relative_intensity": 0, "raman_active": true, "kinetic_energy": "N 42%, S 33%, H 23%", "motion": "bends CH₂NS₂ groups"}, {"frequency_cm-1": 451, "symmetry": "A2", "relative_intensity": null, "raman_active": false, "kinetic_energy": "N 40%, S 35%, H 22%", "motion": "bends CH₂NS₂ groups"}, {"frequency_cm-1": 543, "symmetry": "A2", "relative_intensity": null, "raman_active": false, "kinetic_energy": "C 75%", "motion": "bends CH₂NS₂ groups"}, {"frequency_cm-1": 557, "symmetry": "E (⊥ c)", "relative_intensity": 1, "raman_active": true, "kinetic_energy": "C 82%", "motion": "bends CH₂NS₂ groups"}, {"frequency_cm-1": 558, "symmetry": "B2 (∥ c)", "relative_intensity": 4, "raman_active": true, "kinetic_energy": "C 80%", "motion": "bends CH₂NS₂ groups"}, {"frequency_cm-1": 607, "symmetry": "E (⊥ c)", "relative_intensity": 13, "raman_active": true, "kinetic_energy": "H 58%, N 19%, S 16%", "motion": "bends CH₂NS₂ groups"}, {"frequency_cm-1": 607, "symmetry": "B2 (∥ c)", "relative_intensity": 19, "raman_active": true, "kinetic_energy": "H 77%, N 18%", "motion": "bends CH₂NS₂ groups"}, {"frequency_cm-1": 609, "symmetry": "B1", "relative_intensity": null, "raman_active": true, "kinetic_energy": "S 52%, N 27%, C 16%", "motion": "stretches C–S symmetrically"}, {"frequency_cm-1": 612, "symmetry": "A1", "relative_intensity": null, "raman_active": true, "kinetic_energy": "S 53%, N 26%, C 16%", "motion": "stretches C–S symmetrically"}, {"frequency_cm-1": 621, "symmetry": "E (⊥ c)", "relative_intensity": 1, "raman_active": true, "kinetic_energy": "S 35%, H 28%, N 25%", "motion": "stretches C–S symmetrically"}, {"frequency_cm-1": 630, "symmetry": "A2", "relative_intensity": null, "raman_active": false, "kinetic_energy": "H 72%, N 18%", "motion": "bends CH₂NS₂ groups"}, {"frequency_cm-1": 651, "symmetry": "E (⊥ c)", "relative_intensity": 0, "raman_active": true, "kinetic_energy": "H 99%", "motion": "bends CH₂NS₂ groups"}, {"frequency_cm-1": 673, "symmetry": "A1", "relative_intensity": null, "raman_active": true, "kinetic_energy": "H 98%", "motion": "bends CH₂NS₂ groups"}, {"frequency_cm-1": 689, "symmetry": "B1", "relative_intensity": null, "raman_active": true, "kinetic_energy": "H 98%", "motion": "bends CH₂NS₂ groups"}, {"frequency_cm-1": 840, "symmetry": "E (⊥ c)", "relative_intensity": 20, "raman_active": true, "kinetic_energy": "C 56%, H 26%, S 15%", "motion": "stretches C–S antisymmetrically"}, {"frequency_cm-1": 849, "symmetry": "B2 (∥ c)", "relative_intensity": 6, "raman_active": true, "kinetic_energy": "C 57%, H 24%, S 16%", "motion": "stretches C–S antisymmetrically"}, {"frequency_cm-1": 856, "symmetry": "A2", "relative_intensity": null, "raman_active": false, "kinetic_energy": "C 58%, H 23%, S 16%", "motion": "stretches C–S antisymmetrically"}, {"frequency_cm-1": 1210, "symmetry": "A2", "relative_intensity": null, "raman_active": false, "kinetic_energy": "H 58%, C 26%", "motion": "bends CH₂NS₂ groups"}, {"frequency_cm-1": 1221, "symmetry": "B2 (∥ c)", "relative_intensity": 8, "raman_active": true, "kinetic_energy": "H 57%, C 28%", "motion": "bends CH₂NS₂ groups"}, {"frequency_cm-1": 1221, "symmetry": "E (⊥ c)", "relative_intensity": 21, "raman_active": true, "kinetic_energy": "H 55%, C 29%, N 15%", "motion": "bends CH₂NS₂ groups"}, {"frequency_cm-1": 1396, "symmetry": "B1", "relative_intensity": null, "raman_active": true, "kinetic_energy": "C 58%, N 25%, H 16%", "motion": "stretches C–N"}, {"frequency_cm-1": 1410, "symmetry": "A1", "relative_intensity": null, "raman_active": true, "kinetic_energy": "C 58%, N 25%, H 16%", "motion": "stretches C–N"}, {"frequency_cm-1": 1410, "symmetry": "E (⊥ c)", "relative_intensity": 18, "raman_active": true, "kinetic_energy": "C 59%, N 23%, H 18%", "motion": "stretches C–N"}, {"frequency_cm-1": 1611, "symmetry": "E (⊥ c)", "relative_intensity": 15, "raman_active": true, "kinetic_energy": "H 77%, N 19%", "motion": "bends CH₂NS₂ groups"}, {"frequency_cm-1": 1615, "symmetry": "A1", "relative_intensity": null, "raman_active": true, "kinetic_energy": "H 79%, N 18%", "motion": "bends CH₂NS₂ groups"}, {"frequency_cm-1": 1618, "symmetry": "B1", "relative_intensity": null, "raman_active": true, "kinetic_energy": "H 79%, N 17%", "motion": "bends CH₂NS₂ groups"}, {"frequency_cm-1": 3320, "symmetry": "B1", "relative_intensity": null, "raman_active": true, "kinetic_energy": "H 96%", "motion": "stretches N–H symmetrically"}, {"frequency_cm-1": 3321, "symmetry": "A1", "relative_intensity": null, "raman_active": true, "kinetic_energy": "H 96%", "motion": "stretches N–H symmetrically"}, {"frequency_cm-1": 3339, "symmetry": "E (⊥ c)", "relative_intensity": 77, "raman_active": true, "kinetic_energy": "H 96%", "motion": "stretches N–H symmetrically"}, {"frequency_cm-1": 3446, "symmetry": "E (⊥ c)", "relative_intensity": 100, "raman_active": true, "kinetic_energy": "H 90%", "motion": "stretches N–H antisymmetrically"}, {"frequency_cm-1": 3447, "symmetry": "B2 (∥ c)", "relative_intensity": 6, "raman_active": true, "kinetic_energy": "H 90%", "motion": "stretches N–H antisymmetrically"}, {"frequency_cm-1": 3448, "symmetry": "A2", "relative_intensity": null, "raman_active": false, "kinetic_energy": "H 90%", "motion": "stretches N–H antisymmetrically"}]}, "ground_state": {"method": "r²SCAN", "program": "dft", "energy_above_hull_meV_per_atom": 76, "magnetic_order": "none"}, "notes_on_the_results": {"notes": ["The Born charges, as means over directions and each element's atoms, are 1.18 for Ag, 1.39 for C, −1.46 for N, 0.58 for H and −1.13 for S. A line's dipole needn't follow from the mean Born charges, since their principal values run from −0.52 to 2.94 for C, from −2.39 to −0.40 for N, from 0.19 to 1.10 for H and from −1.92 to −0.59 for S."]}, "run_times": {"this_property": ["r²SCAN DFPT Γ-point phonons, permittivity and Born charges with their ground state (28 atoms, 75 k-points, further k-points of its own for the field's response): 73 s on 16 vCPUs (AMD EPYC)."]}}